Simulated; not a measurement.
{"formula": "K3Ba2PaSe6", "space_group": "C2/m", "property": "relaxed structure and formation energy", "method": {"name": "r²SCAN+rVV10", "program": "dft", "known_error": "On compounds of Pa to Cm in our tests, with or without rVV10, it missed over 50 measured formation enthalpies by 0.07 to 0.08 eV per atom and 147 volumes by 2.2% on average. Its competing phases and elements may have used any of our builds. Put on one zero, their energies agreed within 0.13 meV per atom in nine of ten, but about one magnetic run in fifty ended in another state."}, "notes": ["A learned potential took the relaxation's first steps, and DFT finished it. No distortion of lower symmetry was looked for, except any that an order of spins or orbitals brings, so the crystal may be unstable against one.", "The values with spin–orbit coupling rest on a further run, with no atom moved. All the others leave it out. With Pa to Cm we haven't tested the coupling's effect on the formation energy against measurement, and it can differ much between functionals and between programs.", "The hull is built from a list of measured and predicted phases of these elements, in the same method. Most of those were relaxed by a learned potential and then loosely by DFT, which in a few left the potential's cell as it was.", "In our tests the cohesive energies of Th to Cm missed by up to 1 eV per atom.", "A label such as K1 counts that element's sites, in the structure's order.", "The formation energy is relative to bcc K, bcc Ba, tetragonal Pa and trigonal Se.", "Our list of phases has no other structure of this formula, so none was compared.", "Few compounds of Pa have been made, so a missing competing phase is likelier than usual.", "Protactinium has no stable isotope, so this crystal is radioactive.", "The gap in r²SCAN+rVV10 is typically 20 to 30% too narrow, by our tests.", "With spin–orbit coupling a gap in r²SCAN+rVV10 is usually too narrow, so it needn't be nearer the real one than the gap without."], "values": {"formation_energy_eV_per_atom": -1.885, "energy_above_hull_meV_per_atom": 0, "cohesive_energy_eV_per_atom": 4.41, "band_gap_eV": 1.89, "gap_is_direct": true, "least_direct_gap_eV": 1.89, "density_g_per_cm3": 4.55, "volume_Å3_per_atom": 33.39, "magnetic_order": "none", "formation_energy_with_spin_orbit_eV_per_atom": -1.891, "band_gap_with_spin_orbit_eV": 1.75, "least_direct_gap_with_spin_orbit_eV": 1.76, "dimensions_of_bonding": 3, "is_polar": false, "nearest_neighbours_Å": {"Pa–Se": 2.8, "Ba–Se": 3.23, "K–Se": 3.25}, "neighbours": {"K1": "6 Se (4 at 3.25 and 2 at 3.67 Å) [KSe₆ octahedron, uneven bonds, angles 76 to 104°]", "K2": "6 Se (2 at 3.27, 2 at 3.30 and 2 at 3.56 Å) [KSe₆ octahedron, angles 74 to 98°]", "Ba": "6 Se (2 at 3.23, 2 at 3.24 and 2 at 3.25 Å) [BaSe₆ octahedron, angles 75 to 98°]", "Pa": "6 Se (2 at 2.80 and 4 at 2.82 Å) [PaSe₆ octahedron]", "Se1": "1 Pa at 2.80 Å, 2 Ba at 3.23 Å and 3 K (2 at 3.30 and 1 at 3.67 Å)", "Se2": "1 Pa at 2.82 Å, 2 Ba at 3.24 and 3.25 Å and 3 K (1 at 3.25, 1 at 3.27 and 1 at 3.56 Å)"}, "lowest_mixture_of_other_formulas": [{"formula": "K3PaSe4", "space_group": "P2/c", "share_of_atoms": 0.667, "formation_energy_eV_per_atom": -1.612, "structure_is_by_analogy": true}, {"formula": "BaSe", "space_group": "Fm-3m", "share_of_atoms": 0.333, "formation_energy_eV_per_atom": -2.395, "structure_is_from": "the Materials Project"}], "energy_above_that_mixture_meV_per_atom": -11}, "structure": {"cell": {"a": 7.89, "b": 13.631, "c": 7.916, "beta": 109.71}, "sites": [["K", "2a", 0, 0, 0], ["K", "4g", 0, 0.3283, 0], ["Ba", "4h", 0, 0.1661, 0.5], ["Pa", "2d", 0, 0.5, 0.5], ["Se", "4i", 0.2832, 0, 0.7159], ["Se", "8j", 0.2191, 0.3537, 0.7181]], "relaxed_in": "r²SCAN+rVV10", "before_relaxation": {"source": "a calculated one from the Alexandria database", "space_group": "C2/m", "cell": {"a": 7.976, "b": 13.803, "c": 8.089, "beta": 109.53}, "sites": [["K", "2a", 0, 0, 0], ["K", "4g", 0, 0.3319, 0], ["Ba", "4h", 0, 0.1666, 0.5], ["Pa", "2d", 0, 0.5, 0.5], ["Se", "4i", 0.2823, 0, 0.7109], ["Se", "8j", 0.2171, 0.3547, 0.7149]]}}, "notes_on_the_results": {"notes": ["Through its 6 Se, Ba shares edges with 3 Ba and 3 Pa. Through its 6 Se, Pa shares edges with 6 Ba. That count leaves out K.", "No moments survive from a start with parallel spins.", "The band gap is direct, at the zone-boundary point k = (0, 1, 0.5). The valence bands are as high at the zone-boundary point k = (0.5, 0.5, −0.5), to within 0.01 eV. Here k is in the reciprocal axes of the conventional cell."]}, "run_times": {"relaxation_and_ground_state": ["The learned potential PET-MAD, first guess at the structure, which DFT may not use (12 atoms): 8 s on 4 vCPUs (AMD EPYC).", "r²SCAN+rVV10 single point, 2 runs (12 atoms, 3×3×3 k-mesh): 19 s and 28 s (spin-polarised) on 4 vCPUs (Intel Xeon).", "r²SCAN+rVV10 single point (12 atoms, 96 k-points): 11 s on 16 vCPUs (Intel Xeon).", "r²SCAN+rVV10 relaxation (12 atoms, 3×3×3 k-mesh, 5 steps): 11 s on 16 vCPUs (Intel Xeon).", "r²SCAN+rVV10 single point with band energies, 2 runs (12 atoms, 3×3×3 k-mesh): 8 s (bands at 41 k-points) and 14 s (bands at 81 k-points) on 16 vCPUs (Intel Xeon).", "r²SCAN+rVV10+SOC single point with band energies, 2 runs (12 atoms, 3×3×3 k-mesh): 14 s (bands at 10 k-points) and 21 s (with a search for the band edges over many further k-points) on 16 vCPUs (Intel Xeon).", "Together these used 25 vCPU-minutes."]}}